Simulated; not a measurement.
{"formula": "Y2Ag3ScS6", "space_group": "C2/m", "property": "Bader charges", "method": {"name": "r²SCAN, with Bader's analysis of the density", "program": "our DFT code", "known_error": "In our tests on over 100 crystals, our DFT code's and VASP's mean charges of an element differed by 0.01 e in the median, and by about 0.3 e at most, in perchlorates, where our DFT code's match a calculation with all the electrons."}, "notes": ["A Bader charge is not an oxidation state: in a salt it's usually smaller, and in an alloy it also counts how the atoms share the space.", "Our own script averages the atoms' charges, and gives any maximum of the density on a bond between two like atoms of a non-metal or metalloid to those atoms.", "The remaining notes are on the crystal's structure and ground state.", "r²SCAN puts Cu's and Ag's filled d levels too high, so such a compound's gap is typically 0.6 to 1.1 eV too narrow, and can close."], "caution": "The crystal's structure or ground state is in some doubt; see the notes after the results.", "values": {"mean_charges_e": {"Ag": 0.46, "Y": 2.03, "Sc": 1.89, "S": -1.22}, "mean_basin_volumes_Å3": {"Ag": 21.6, "Y": 14.2, "Sc": 10.4, "S": 26.9}}, "structure": {"cell": {"a": 15.655, "b": 3.93, "c": 8.898, "beta": 104.52}, "sites": [["Ag", "2a", 0, 0, 0], ["Ag", "4i", 0.332, 0, 0.706], ["Y", "4i", 0.3379, 0, 0.1757], ["Sc", "2c", 0, 0, 0.5], ["S", "4i", 0.1584, 0, 0.0422], ["S", "4i", 0.1689, 0, 0.6191], ["S", "4i", 0.4871, 0, 0.6903]], "relaxed_in": "r²SCAN", "starting_structure": "a calculated one from the Alexandria database"}, "ground_state": {"method": "r²SCAN", "program": "our DFT code", "energy_above_hull_meV_per_atom": 38, "magnetic_order": "none"}, "notes_on_the_results": {"notes": ["The remaining notes are on the crystal's structure and ground state.", "The crystal's relaxation moved far from the starting structure."]}, "run_times": {"this_property": ["Our DFT code, r²SCAN single point with Bader charges (12 atoms, 160 k-points): 22 s on 4 vCPUs (AMD EPYC)."]}}